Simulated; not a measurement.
{"formula": "H2SeO3", "space_group": "P2_12_12_1", "property": "relaxed structure and formation energy", "method": {"name": "r²SCAN+rVV10", "program": "dft", "known_error": "On molecular and organic crystals with hydrogen in our tests, none with a Hubbard U, it put 14 formation energies 0.1 eV per atom below their measured enthalpies, and made volumes 5% too small, on average. Its competing phases and elements may have used any of our builds. Put on one zero, their energies agreed within 0.13 meV per atom in nine of ten, but about one magnetic run in fifty ended in another state."}, "notes": ["A learned potential took the relaxation's first steps, and DFT finished it. No distortion of lower symmetry was looked for, except any that an order of spins or orbitals brings, so the crystal may be unstable against one.", "The hull is built from a list of measured and predicted phases of these elements, in the same method. Most of those were relaxed by a learned potential and then loosely by DFT, which in a few left the potential's cell as it was.", "The formation energy leaves out zero-point energy, which matters with so much hydrogen.", "The cohesive energy is relative to free atoms, and not to free molecules.", "A label such as H1 counts that element's sites, in the structure's order.", "In a crystal of molecules, the gap in r²SCAN+rVV10 was typically 35 to 45% narrower than by G₀W₀ in our tests."], "structure": {"cell": {"a": 5.063, "b": 5.756, "c": 8.999}, "sites": [["H", "4a", 0.06, 0.0548, 0.3682], ["H", "4a", 0.0953, 0.822, 0.7016], ["Se", "4a", 0.1374, 0.5057, 0.5399], ["O", "4a", 0.109, 0.8006, 0.5899], ["O", "4a", 0.1111, 0.8779, 0.8719], ["O", "4a", 0.1223, 0.5781, 0.1697]], "relaxed_in": "r²SCAN+rVV10", "before_relaxation": {"source": "a calculated one from the Materials Project", "space_group": "P2_12_12_1", "cell": {"a": 5.038, "b": 5.933, "c": 9.011}, "sites": [["H", "4a", 0.0652, 0.0562, 0.3672], ["H", "4a", 0.0919, 0.8134, 0.7047], ["Se", "4a", 0.1388, 0.5068, 0.5408], ["O", "4a", 0.1018, 0.7914, 0.5928], ["O", "4a", 0.1116, 0.8763, 0.8734], ["O", "4a", 0.1198, 0.5717, 0.1711]]}}, "values": {"formation_energy_eV_per_atom": -0.919, "energy_above_hull_meV_per_atom": 0, "cohesive_energy_eV_per_atom": 3.57, "band_gap_eV": 4.91, "gap_is_direct": false, "least_direct_gap_eV": 5.09, "density_g_per_cm3": 3.27, "volume_Å3_per_atom": 10.93, "magnetic_order": "none", "dimensions_of_bonding": 0, "is_polar": false, "nearest_neighbours_Å": {"H–O": 0.99, "Se–O": 1.66}, "neighbours": {"H1": "1 O at 0.99 Å, facing 1 O at 1.71 Å (O–H···O 152°)", "H2": "1 O at 1.02 Å, facing 1 O at 1.57 Å (O–H···O 172°)", "Se": "3 O (1 at 1.66, 1 at 1.75 and 1 at 1.76 Å) [SeO₃ trigonal pyramid]", "O1": "1 H at 1.02 Å and 1 Se at 1.76 Å", "O2": "1 H at 1.57 Å (bonded to another atom) and 1 Se at 1.66 Å", "O3": "1 H at 0.99 Å and 1 Se at 1.75 Å"}, "lowest_mixture_of_other_formulas": [{"formula": "H2O", "space_group": "R-3", "share_of_atoms": 0.5, "formation_energy_eV_per_atom": -1.067, "structure_is_from": "the Materials Project"}, {"formula": "SeO2", "space_group": "P4_2/mbc", "share_of_atoms": 0.5, "formation_energy_eV_per_atom": -0.753, "structure_is_from": "the Materials Project"}], "energy_above_that_mixture_meV_per_atom": -9}, "measured": ["Measured: density 3.004 g/cm³ (orthorhombic).", "Measured: density 3 g/cm³ (288 K).", "Measured: density 3.004 g/cm³ (given as specific gravity).", "Measured: formation enthalpy -119.69 kcal/mol.", "Measured: formation enthalpy -126.5 kcal/mol, or -0.9143 eV/atom (298 K)."], "notes_on_the_results": {"notes": ["The strongest bonds, judged by their lengths, form separate H₂SeO₃ groups, and the shortest contact between those is H–O at 1.57 Å. Between atoms other than H it is O–O at 2.58 Å.", "The formation energy is relative to H₂ molecules, trigonal Se and O₂ molecules.", "Another structure of this formula, one from the Materials Project in space group P1, lies 1 meV per atom below the crystal, which counts as a tie, and its volume is about 3% smaller.", "No moments survive from a start with parallel spins.", "The band gap is indirect, from a point near k = (0.28, 0, 0) to a point near k = (0, 0.44, 0). The least direct gap lies at a point near k = (0.39, 0.06, 0.01). Here k is in the reciprocal axes of the conventional cell."]}, "run_times": {"relaxation_and_ground_state": ["r²SCAN+rVV10 single point (24 atoms, 36 k-points, spin-polarised): 20 s on 4 vCPUs (AMD EPYC).", "r²SCAN+rVV10 relaxation, 2 runs (24 atoms): 12 s (150 k-points, 2 steps) and 17 s (36 k-points, 11 steps) on 16 vCPUs (AMD EPYC).", "r²SCAN+rVV10 single point with band energies, 3 runs (24 atoms, 36 k-points): from 8 s (bands at 32 k-points) to 12 s (bands at 25 k-points) on 16 vCPUs (AMD EPYC), summing to 32 s.", "Together these used 18 vCPU-minutes."]}}